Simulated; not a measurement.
{"formula": "SrPt2ZnSi2", "space_group": "P-3m1", "property": "band gap", "method": {"name": "HSE06, without phonons or spin–orbit coupling", "program": "dft", "known_error": "In our tests HSE06 closed several narrow gaps, of up to 0.3 eV, and an optical one of 0.75 eV. A zero can also be false where the real crystal has a lower symmetry."}, "structure": {"cell": {"a": 4.201, "c": 7.312}, "sites": [["Sr", "1a", 0, 0, 0], ["Pt", "2d", "1/3", "2/3", 0.3288], ["Zn", "1b", 0, 0, 0.5], ["Si", "2d", "1/3", "2/3", 0.6899]], "relaxed_in": "r²SCAN", "starting_structure": "a calculated one from the Alexandria database"}, "values": {"band_gap_eV": 0.0, "band_gap_with_spin_orbit_eV": null}, "ground_state": {"method": "r²SCAN", "program": "dft", "energy_above_hull_meV_per_atom": 74, "band_gap_eV": 0.0, "band_gap_with_spin_orbit_eV": 0.0, "magnetic_order": "none"}, "notes_on_the_results": {"notes": ["HSE06 with spin–orbit coupling wasn't run, since so plain a metal would have no gap with it either."]}, "run_times": {"this_property": ["HSE06 single point with band energies (6 atoms, 196 k-points, bands at 6 k-points): 22 s on 16 vCPUs (AMD EPYC)."]}}